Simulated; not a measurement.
{"material": "amorphous Be₀.₆Ga₀.₄O₁.₂ on 4H-SiC", "family": "amorphous insulators on GaN and silicon carbide", "design": {"channel": "4H-SiC", "host": "Be", "guest": "Ga", "share": 0.4, "nitrogen": 0}, "what": "one cell of amorphous Be₀.₆Ga₀.₄O₁.₂", "formula": "Be36Ga24O72", "method": "Quenched from the melt with the learned potential PET-MAD, which also gave the vibrations, and relaxed with its cell in r²SCAN (our DFT code). The gap with vibrations is from one snapshot, so its difference from the gap at rest is noisy. A gap is at Γ. It passes over one filled level for every 20 anions, and up to as many empty ones that are spread over fewer than ten atoms. The optical permittivity is from r²SCAN in VASP.", "check_against_measurements": {"summary": "Barriers for holes were compared with 18 photoemission values from three groups, mostly of simple oxides on GaN. A change of insulator within one group's values was 0.63 eV off, against 1.03 eV for predicting no change, but among the metal oxides alone it was hardly better than predicting no change. Barriers for electrons failed the same check (1.6 eV off, no better than no change), and oxynitrides, the interface's own dipole and the other properties are unchecked.", "properties": {"barrier for holes": {"bar": "missed, with an error in a change of 0.63 eV, where 0.5 was allowed and predicting no change gives 1.03", "least_change_taken_as_resolved": "0.65 eV"}}, "failed": {"barrier for electrons": "an error in a change of 1.63 eV, against a bar of 0.50 and 1.60 for predicting no change"}}, "known_limit": "Against 12 measured cases on GaN and SiC, ten of this method's conduction edges were within about 0.8 eV, as often high as low. MgO's was about 3 eV too low, and that of an oxide of Al and Ti 1.5 eV too high. So a change in the barrier for electrons between insulators was no better than predicting none.", "caveats": ["By our own rule, a cell is partly crystallised if its cations' strongest Bragg peak is over half a perfect crystal's. Glassy ones have 0.15 to 0.4 of it, and some lie between.", "The hybrid's gaps of these glasses can miss those of real films by about 2 eV either way. Silica's is 9.9 eV against a measured 8.9 (Afanas'ev and Stesmans, 2000), and MgO's barriers on GaN are 2.3 eV for holes and 0.1 for electrons, against a measured 1.2 and 2.8 (Supardan and colleagues, 2019)."], "quench_ps": 14.7, "partly_crystallised": false, "density_g_cm3": 3.635, "optical_permittivity_zz": 2.889, "gap_ev": {"r2scan": 3.636, "hse06": 4.817, "dielectric_dependent_pbe0": 6.54, "dielectric_dependent_pbe0_with_vibrations": 6.243}, "cations": {"Be": {"anions_around": 3.556, "median_bond_angstrom": 1.606}, "Ga": {"anions_around": 4.292, "median_bond_angstrom": 1.875}}, "largest_force_left_ev_angstrom": 0.031, "structure_from_learned_potential": {"lattice_angstrom": [[11.318, 0.0, 0.0], [0.0, 11.318, 0.0], [0.0, 0.0, 11.318]], "sites_fractional": [["O", 0.8227, 0.4301, 0.0309], ["Be", 0.0943, 0.1379, 0.1992], ["Be", 0.8871, 0.1549, 0.7717], ["Ga", 0.0661, 0.568, 0.0142], ["O", 0.1195, 0.4323, 0.0866], ["O", 0.887, 0.2105, 0.6493], ["O", 0.6964, 0.6364, 0.083], ["O", 0.9888, 0.2345, 0.4365], ["Be", 0.9275, 0.1072, 0.3475], ["O", 0.4916, 0.1703, 0.9693], ["Be", 0.9557, 0.1486, 0.545], ["O", 0.312, 0.7179, 0.2682], ["O", 0.9297, 0.4518, 0.6583], ["Ga", 0.3567, 0.0369, 0.4461], ["O", 0.282, 0.1461, 0.5507], ["O", 0.097, 0.3059, 0.6972], ["Ga", 0.4555, 0.4227, 0.1354], ["Ga", 0.3049, 0.2178, 0.2315], ["Be", 0.4514, 0.4524, 0.3529], ["O", 0.7946, 0.7873, 0.6992], ["O", 0.9302, 0.5976, 0.4557], ["O", 0.5937, 0.9558, 0.8056], ["Ga", 0.9694, 0.7779, 0.7095], ["O", 0.8276, 0.1904, 0.301], ["O", 0.2189, 0.0893, 0.1517], ["Be", 0.0562, 0.3439, 0.1791], ["O", 0.9562, 0.3972, 0.263], ["O", 0.2667, 0.8982, 0.4553], ["Be", 0.5736, 0.9283, 0.5639], ["Be", 0.1963, 0.3468, 0.6181], ["Be", 0.9094, 0.9272, 0.8932], ["Ga", 0.686, 0.5074, 0.9679], ["O", 0.3189, 0.4969, 0.3468], ["Ga", 0.3883, 0.2049, 0.6628], ["Be", 0.9697, 0.538, 0.7717], ["O", 0.6932, 0.9952, 0.5729], ["Be", 0.5828, 0.5256, 0.5675], ["Be", 0.8021, 0.5332, 0.4354], ["O", 0.0563, 0.795, 0.3275], ["Be", 0.2272, 0.509, 0.435], ["O", 0.0579, 0.4842, 0.8651], ["O", 0.588, 0.3931, 0.0522], ["Be", 0.721, 0.7397, 0.5633], ["Be", 0.3505, 0.6319, 0.674], ["Be", 0.809, 0.326, 0.9286], ["O", 0.2675, 0.3718, 0.8965], ["O", 0.8969, 0.025, 0.4634], ["Ga", 0.0464, 0.5498, 0.5544], ["O", 0.4928, 0.5977, 0.6554], ["Be", 0.5343, 0.5578, 0.7841], ["O", 0.7168, 0.3846, 0.8382], ["O", 0.7681, 0.568, 0.2975], ["O", 0.8101, 0.8109, 0.9231], ["Be", 0.8844, 0.3102, 0.3579], ["O", 0.5414, 0.2176, 0.7209], ["Be", 0.1593, 0.6, 0.8101], ["Ga", 0.9122, 0.1616, 0.0229], ["Be", 0.0017, 0.9644, 0.5343], ["Be", 0.7854, 0.9481, 0.4856], ["Be", 0.4912, 0.7304, 0.6168], ["O", 0.401, 0.9028, 0.1042], ["Ga", 0.7691, 0.4955, 0.701], ["O", 0.2775, 0.5579, 0.7547], ["O", 0.854, 0.8493, 0.1859], ["O", 0.7581, 0.2027, 0.9926], ["O", 0.2416, 0.9543, 0.6833], ["O", 0.0614, 0.0679, 0.5901], ["O", 0.8518, 0.5974, 0.8062], ["O", 0.4985, 0.5486, 0.2433], ["Be", 0.6982, 0.1765, 0.3052], ["Ga", 0.8632, 0.4995, 0.1774], ["O", 0.8532, 0.0239, 0.7977], ["O", 0.3228, 0.3514, 0.6652], ["Ga", 0.251, 0.9441, 0.0875], ["O", 0.6122, 0.2041, 0.4134], ["Be", 0.9648, 0.3195, 0.6614], ["O", 0.58, 0.783, 0.2784], ["O", 0.7183, 0.5937, 0.5556], ["O", 0.3603, 0.7577, 0.6292], ["O", 0.6065, 0.1659, 0.206], ["O", 0.6406, 0.617, 0.8446], ["O", 0.7882, 0.8134, 0.4588], ["O", 0.008, 0.8322, 0.5609], ["O", 0.4476, 0.9749, 0.5638], ["O", 0.3558, 0.1085, 0.8053], ["Be", 0.5869, 0.3516, 0.7619], ["O", 0.4843, 0.4364, 0.8147], ["Ga", 0.8222, 0.746, 0.0701], ["O", 0.9434, 0.6265, 0.101], ["Be", 0.3259, 0.8847, 0.5963], ["Be", 0.515, 0.205, 0.3085], ["Ga", 0.5286, 0.0939, 0.831], ["O", 0.1481, 0.6793, 0.9263], ["O", 0.4474, 0.3264, 0.2765], ["O", 0.5946, 0.7954, 0.5758], ["Be", 0.7664, 0.7097, 0.8273], ["O", 0.7995, 0.391, 0.4394], ["O", 0.3298, 0.5216, 0.1044], ["O", 0.3285, 0.296, 0.0886], ["O", 0.2099, 0.9529, 0.9209], ["O", 0.0188, 0.2238, 0.1198], ["Ga", 0.2065, 0.7628, 0.3875], ["Be", 0.2725, 0.9944, 0.8051], ["Be", 0.116, 0.8161, 0.9401], ["O", 0.1464, 0.4087, 0.497], ["Ga", 0.6531, 0.3408, 0.4837], ["O", 0.9792, 0.0202, 0.9831], ["Be", 0.0995, 0.3036, 0.4036], ["Be", 0.2536, 0.4188, 0.0482], ["Be", 0.3434, 0.4329, 0.7864], ["O", 0.6419, 0.407, 0.639], ["O", 0.4018, 0.1154, 0.3181], ["O", 0.1578, 0.269, 0.284], ["Ga", 0.9337, 0.757, 0.4258], ["Be", 0.1071, 0.0503, 0.9385], ["Ga", 0.3238, 0.2174, 0.9416], ["O", 0.178, 0.628, 0.479], ["Be", 0.344, 0.5804, 0.2367], ["O", 0.0568, 0.6337, 0.7016], ["Ga", 0.7316, 0.9454, 0.7259], ["Ga", 0.6349, 0.6379, 0.2387], ["Ga", 0.1001, 0.3201, 0.8625], ["O", 0.538, 0.4568, 0.4573], ["Be", 0.1894, 0.0572, 0.6122], ["Ga", 0.4393, 0.8075, 0.2196], ["O", 0.9313, 0.2538, 0.8738], ["O", 0.0182, 0.8518, 0.8418], ["Ga", 0.0058, 0.8933, 0.1998], ["Ga", 0.615, 0.2283, 0.061], ["O", 0.1172, 0.8487, 0.0884], ["O", 0.1594, 0.1736, 0.9156], ["O", 0.0186, 0.043, 0.2641]]}, "structure_after_r2scan": {"lattice_angstrom": [[11.453, -0.184, 0.032], [-0.184, 11.088, -0.193], [0.032, -0.193, 11.336]], "sites_fractional": [["O", 0.823, 0.4329, 0.031], ["Be", 0.0963, 0.145, 0.201], ["Be", 0.8887, 0.1535, 0.7737], ["Ga", 0.0655, 0.5754, 0.0146], ["O", 0.1221, 0.4446, 0.0917], ["O", 0.8911, 0.2039, 0.6507], ["O", 0.6962, 0.6376, 0.0855], ["O", 0.9863, 0.2364, 0.4377], ["Be", 0.9281, 0.107, 0.35], ["O", 0.4867, 0.1695, 0.9725], ["Be", 0.9588, 0.144, 0.5442], ["O", 0.317, 0.7213, 0.2687], ["O", 0.9288, 0.4475, 0.6581], ["Ga", 0.3618, 0.0367, 0.4444], ["O", 0.2855, 0.1439, 0.5506], ["O", 0.0984, 0.3095, 0.6978], ["Ga", 0.4573, 0.4227, 0.1363], ["Ga", 0.306, 0.218, 0.2326], ["Be", 0.4561, 0.4526, 0.3545], ["O", 0.7796, 0.7895, 0.6989], ["O", 0.9292, 0.5918, 0.4605], ["O", 0.587, 0.9539, 0.801], ["Ga", 0.9572, 0.7616, 0.714], ["O", 0.8258, 0.1823, 0.3019], ["O", 0.2166, 0.0914, 0.1455], ["Be", 0.0499, 0.3547, 0.1748], ["O", 0.9517, 0.4012, 0.2617], ["O", 0.2642, 0.8994, 0.4564], ["Be", 0.5741, 0.9286, 0.5566], ["Be", 0.2005, 0.3484, 0.6218], ["Be", 0.9054, 0.9264, 0.8929], ["Ga", 0.6864, 0.5048, 0.9709], ["O", 0.3257, 0.4963, 0.3489], ["Ga", 0.3872, 0.2045, 0.6669], ["Be", 0.977, 0.5358, 0.768], ["O", 0.6943, 0.9963, 0.5713], ["Be", 0.5852, 0.5239, 0.5721], ["Be", 0.7996, 0.5321, 0.4369], ["O", 0.0537, 0.7963, 0.3293], ["Be", 0.2304, 0.5081, 0.4327], ["O", 0.0523, 0.4839, 0.8682], ["O", 0.5894, 0.3916, 0.0546], ["Be", 0.7186, 0.7396, 0.5634], ["Be", 0.3579, 0.6324, 0.6802], ["Be", 0.8103, 0.3256, 0.9282], ["O", 0.2673, 0.3773, 0.9018], ["O", 0.9002, 0.0201, 0.4652], ["Ga", 0.0501, 0.5481, 0.5501], ["O", 0.4981, 0.6008, 0.6621], ["Be", 0.5406, 0.5612, 0.7875], ["O", 0.7214, 0.3847, 0.8372], ["O", 0.7679, 0.5741, 0.3009], ["O", 0.8052, 0.8151, 0.926], ["Be", 0.8814, 0.3096, 0.3566], ["O", 0.5385, 0.2155, 0.724], ["Be", 0.1654, 0.6064, 0.8078], ["Ga", 0.9097, 0.1633, 0.0245], ["Be", 0.9992, 0.9582, 0.5398], ["Be", 0.7857, 0.9452, 0.4851], ["Be", 0.4911, 0.7289, 0.6086], ["O", 0.3952, 0.9001, 0.0933], ["Ga", 0.7729, 0.4957, 0.6987], ["O", 0.2847, 0.5622, 0.7629], ["O", 0.8529, 0.8535, 0.1908], ["O", 0.7577, 0.202, 0.9926], ["O", 0.2409, 0.9492, 0.6801], ["O", 0.0662, 0.067, 0.5866], ["O", 0.8659, 0.616, 0.7898], ["O", 0.5045, 0.5506, 0.2505], ["Be", 0.6966, 0.1676, 0.3034], ["Ga", 0.862, 0.5053, 0.1794], ["O", 0.8508, 0.0226, 0.7996], ["O", 0.3243, 0.3522, 0.6721], ["Ga", 0.2476, 0.9416, 0.0842], ["O", 0.6075, 0.1951, 0.4098], ["Be", 0.9683, 0.317, 0.6618], ["O", 0.5809, 0.7965, 0.2655], ["O", 0.7191, 0.5913, 0.5573], ["O", 0.3621, 0.7528, 0.6217], ["O", 0.6077, 0.1597, 0.2023], ["O", 0.6532, 0.6146, 0.8445], ["O", 0.7876, 0.8078, 0.4568], ["O", 0.9976, 0.8251, 0.5691], ["O", 0.4501, 0.9748, 0.5597], ["O", 0.3507, 0.1084, 0.8073], ["Be", 0.5877, 0.3509, 0.7639], ["O", 0.488, 0.4392, 0.8205], ["Ga", 0.8214, 0.7505, 0.0699], ["O", 0.9426, 0.6334, 0.1011], ["Be", 0.3262, 0.8811, 0.5918], ["Be", 0.515, 0.1982, 0.3024], ["Ga", 0.5201, 0.0911, 0.8321], ["O", 0.1496, 0.6851, 0.9248], ["O", 0.4511, 0.3224, 0.2743], ["O", 0.5918, 0.7922, 0.5593], ["Be", 0.7629, 0.7152, 0.8262], ["O", 0.7933, 0.3882, 0.4359], ["O", 0.3394, 0.5279, 0.1078], ["O", 0.3242, 0.3009, 0.0916], ["O", 0.2018, 0.9511, 0.919], ["O", 0.0206, 0.2275, 0.1198], ["Ga", 0.2038, 0.7631, 0.3806], ["Be", 0.2641, 0.9925, 0.8036], ["Be", 0.1099, 0.82, 0.9359], ["O", 0.153, 0.4067, 0.5003], ["Ga", 0.6489, 0.3358, 0.4835], ["O", 0.9759, 0.0201, 0.9851], ["Be", 0.1031, 0.298, 0.4078], ["Be", 0.2549, 0.4268, 0.0519], ["Be", 0.3466, 0.4362, 0.794], ["O", 0.6405, 0.405, 0.6411], ["O", 0.3997, 0.1081, 0.311], ["O", 0.1607, 0.2648, 0.2892], ["Ga", 0.9319, 0.7523, 0.4269], ["Be", 0.103, 0.0515, 0.9428], ["Ga", 0.3188, 0.2195, 0.9445], ["O", 0.1737, 0.6269, 0.4667], ["Be", 0.3518, 0.583, 0.2419], ["O", 0.0696, 0.6278, 0.6992], ["Ga", 0.7261, 0.9487, 0.725], ["Ga", 0.6386, 0.647, 0.2426], ["Ga", 0.1002, 0.3213, 0.8631], ["O", 0.5372, 0.4527, 0.4615], ["Be", 0.1919, 0.0497, 0.6058], ["Ga", 0.441, 0.8124, 0.2085], ["O", 0.9313, 0.2539, 0.8764], ["O", 0.0105, 0.8475, 0.8417], ["Ga", 0.0054, 0.8943, 0.2035], ["Ga", 0.6154, 0.2244, 0.0605], ["O", 0.1112, 0.8479, 0.0886], ["O", 0.1564, 0.1748, 0.9132], ["O", 0.022, 0.0481, 0.2672]]}, "run_times": ["r²SCAN and HSE06 on the channel's crystal in our DFT code (8 atoms): 8 s on 16 vCPUs (Intel Xeon).", "melt, quench and vibrations of the glass with PET-MAD, 6 runs (132 atoms): 1,342 to 3,944 s each on 4 vCPUs (AMD EPYC, Intel Xeon).", "r²SCAN relaxation of the glass in our DFT code, 6 runs (132 atoms): 163 to 310 s each on 16 vCPUs (AMD EPYC, Intel Xeon).", "levels of the glass in our DFT code, once with HSE06 and twice with dielectric-dependent PBE0, 6 runs (132 atoms): 235 to 368 s each on 16 vCPUs (AMD EPYC).", "melt and quench of the insulator on the channel with PET-MAD, 10 runs (312 atoms): 1,111 to 2,030 s each on 16 vCPUs (AMD EPYC, Intel Xeon).", "r²SCAN relaxation of the stack in our DFT code, 10 runs (408 atoms): 154 to 511 s each on 16 vCPUs (AMD EPYC, Intel Xeon)."]}